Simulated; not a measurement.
{"formula": "Pt2Si", "space_group": "I4/mmm", "property": "relaxed structure and ground state", "method": {"name": "SCAN", "program": "VASP 6.6.1", "in_general": "The crystal is relaxed with density functional theory in VASP, a plane-wave PAW code, using SCAN, a meta-GGA functional, with spin. DFT starts from a learned potential's guess (PET-MAD or PET-OMat) where that lies near the starting structure, and from the starting structure too where the guess goes far. A few collinear magnetic orders are tried wherever a moment survives, and the relaxation keeps the starting symmetry unless such an order lowers it. All this is at 0 K, for perfectly ordered crystals, without zero-point energy, spin–orbit coupling, a Hubbard U or long-range dispersion forces. VASP gives the energies, forces and stresses, and our own optimiser moves the atoms and the cell, with the stress corrected for the finite cutoff."}, "values": {"volume_Å3_per_atom": 15.04, "density_g_per_cm3": 15.39, "formation_energy_eV_per_atom": -0.913, "band_gap_eV": 0.0, "magnetic_order": "none"}, "structure": {"cell": {"a": 3.91, "c": 5.903}, "sites": [["Pt", "4d", 0, 0.5, 0.25], ["Si", "2a", 0, 0, 0]], "relaxed_in": "SCAN", "starting_structure": "a measured one from the Crystallography Open Database", "before_relaxation": {"space_group": "I4/mmm", "cell": {"a": 3.948, "c": 5.963}, "sites": [["Pt", "4d", 0, 0.5, 0.25], ["Si", "2a", 0, 0, 0]]}}, "measured": ["Measured at an unlisted temperature: a = 3.948 Å and c = 5.963 Å (Zeitschrift für Metallkunde 69, 524, 1978; COD 1539010). The relaxed volume is 2.9% smaller."], "notes_on_the_results": {"notes": ["Relaxed Pt₂Si: space group I4/mmm, 3 atoms in the primitive cell, 15.04 Å³ per atom, 15.39 g/cm³", "Neighbours: Pt has 4 Si at 2.45 Å and 6 Pt (4 at 2.76 and 2 at 2.95 Å). Si has 8 Pt at 2.45 Å [cube]. The shortest Si–Si distance is 3.91 Å.", "Formation energy: −0.913 eV per atom, from fcc Pt (space group Fm-3m, ferromagnetic in SCAN, unlike the real metal) and Si (space group Fd-3m).", "Magnetism: no moments. No lower state came from starting with parallel spins.", "Band gap (SCAN): none, so it is a metal. The density of states at the Fermi level, averaged over about 0.1 eV, is 0.24 per eV per atom."]}, "run_times": {"this_calculation": ["VASP, SCAN single point, 3 runs (3 atoms, light settings): from 23 s (8×8×8 k-mesh) to 54 s (8×8×8 k-mesh, spin-polarised) on 4 vCPUs (AMD EPYC), summing to 1.8 min.", "The learned potential PET-OMat, finite-difference Hessian to precondition DFT's relaxation, 2 runs (3 atoms): 8 to 9 s each on 4 vCPUs (AMD EPYC).", "VASP, SCAN relaxation (3 atoms, 432 k-points, 5 steps): 2.1 min on 4 vCPUs (AMD EPYC).", "VASP, SCAN relaxation (3 atoms, 2,400 k-points, 4 steps): 1.8 min on 16 vCPUs (AMD EPYC).", "VASP, SCAN single point with band energies (3 atoms, 10×10×10 k-mesh, bands at 219 k-points): 94 s on 4 vCPUs (AMD EPYC).", "Together these used 52 vCPU-minutes."]}}